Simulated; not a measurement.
{"formula": "Sr(ClO3)2", "space_group": "Fdd2", "property": "electronic permittivity and Born charges", "method": {"name": "HSE06 perturbation theory, with the ions held, on the structure from r²SCAN", "program": "dft", "known_error": "In our tests of HSE06 on 19 crystals without moments, the electronic permittivity was typically 2% from the measured one, and at worst 35% too low."}, "notes": ["The indices and the reflectance, at normal incidence, hold well below the gap and above the vibrations, and the polarisability is by Clausius and Mossotti's relation. A single permittivity is a mean over directions, and the single index and the reflectance follow from the mean electronic permittivity. The principal indices are listed lowest first, and the birefringence is their spread.", "Tensors have x along a and y in the plane of a and b, and a Born tensor is that of the atom at its site's listed position, with a row for each direction of the field. An element's sites are numbered in the structure's order.", "The structure's stability wasn't tested in HSE06.", "The remaining notes are on the crystal's structure and ground state.", "The gap in r²SCAN is typically 20 to 30% too narrow, by our tests."], "values": {"electronic_permittivity": 2.5, "refractive_index": 1.58, "principal_refractive_indices": [1.55, 1.586, 1.603], "birefringence": 0.053, "reflectance_below_the_gap": 0.05, "electronic_polarisability_Å3_per_formula_unit": 10.8, "electronic_permittivity_tensor": [[2.51, 0, 0], [0, 2.57, 0], [0, 0, 2.4]], "born_charges_e": [{"site": "Sr", "mean": 2.76, "tensor": [[2.79, -0.2, 0], [0.12, 2.72, 0], [0, 0, 2.79]]}, {"site": "Cl", "mean": 2.41, "tensor": [[2.44, -0.23, -0.78], [-0.29, 2.71, -0.4], [-0.86, -0.41, 2.09]]}, {"site": "O1", "mean": -1.25, "tensor": [[-1.04, -0.41, -0.12], [-0.6, -1.78, -0.34], [-0.44, -0.73, -0.94]]}, {"site": "O2", "mean": -1.3, "tensor": [[-1.51, 0.39, 0.19], [0.81, -1.57, -0.5], [-0.05, -0.16, -0.84]]}, {"site": "O3", "mean": -1.24, "tensor": [[-1.28, 0.22, 1.19], [0.08, -0.73, -0.07], [0.6, -0.14, -1.72]]}]}, "structure": {"cell": {"a": 11.528, "b": 12.619, "c": 7.466}, "sites": [["Sr", "8a", 0, 0, 0], ["Cl", "16b", 0.0533, 0.2309, 0.6862], ["O", "16b", 0.0116, 0.368, 0.231], ["O", "16b", 0.0407, 0.1927, 0.1297], ["O", "16b", 0.1224, 0.2088, 0.5243]], "relaxed_in": "r²SCAN", "starting_structure": "a calculated one from the Materials Project"}, "ground_state": {"method": "r²SCAN", "program": "dft", "energy_above_hull_meV_per_atom": 115, "magnetic_order": "none"}, "run_times": {"this_property": ["HSE06 single point (18 atoms, 16 k-points): 27 s on 16 vCPUs (Intel Xeon).", "HSE06 DFPT permittivity and Born charges with their ground state (18 atoms, 16 k-points, further k-points of its own for the field's response): 2.2 min on 16 vCPUs (Intel Xeon).", "Together these used 43 vCPU-minutes."]}}